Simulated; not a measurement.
{"formula": "CaBi2O5", "space_group": "Pbca", "property": "refractive index and optical absorption", "method": {"name": "r²SCAN by independent particles, moved to HSE06's gap, without excitons, local fields, phonons or spin–orbit coupling", "program": "dft", "known_error": "In our tests on 54 crystals with direct gaps over 1.2 eV, it missed the refractive index measured below the gap by 3% on average, while Abbe numbers were about a quarter too high, and absorption near the edge was often only half the measured."}, "notes": ["If p, d or f levels of Bi form a band edge, spin–orbit coupling mixes them, which can brighten a weak or forbidden transition, though not one that parity forbids, and can shrink the spread between polarisations.", "The onsets share the error of HSE06's gap. In our tests on 150 semiconductors to which it gave 1 to 4 eV, HSE06 missed the measured gap by 0.3 eV on average, and was up to about 1 eV too narrow in ionic ones."], "caution": "Some of these results are doubtful; see the notes after them.", "structure": {"cell": {"a": 5.641, "b": 16.486, "c": 10.571}, "sites": [["Ca", "8c", 0.0061, 0.0918, 0.1449], ["Bi", "8c", 0.0255, 0.7606, 0.147], ["Bi", "8c", 0.0543, 0.5613, 0.8767], ["O", "8c", 0.0915, 0.1707, 0.6915], ["O", "8c", 0.219, 0.0049, 0.7309], ["O", "8c", 0.1579, 0.0544, 0.4594], ["O", "8c", 0.2516, 0.6851, 0.2688], ["O", "8c", 0.3192, 0.6258, 0.9592]], "relaxed_in": "r²SCAN", "starting_structure": "a calculated one from the Materials Project"}, "values": {"refractive_index_at_long_wavelengths": 2.22, "electronic_permittivity": 4.93, "refractive_index_at_589_nm": 2.41, "refractive_index_at_589_nm_by_polarisation": {"along a": 2.43, "along b": 2.49, "along c": 2.3}, "birefringence_at_long_wavelengths": 0.094, "birefringence_at_589_nm": 0.196, "abbe_number": null, "onset_of_direct_absorption_at_1_per_μm_eV": 2.27, "onset_above_band_gap_eV": 0.59, "onset_of_direct_absorption_at_10_per_μm_eV": 2.86, "direct_absorption_at_589_nm_per_μm": 0.33, "efficiency_of_an_ideal_solar_cell_0.5_μm_thick_by_direct_absorption_percent": 14.5}, "ground_state": {"method": "r²SCAN", "program": "dft", "energy_above_hull_meV_per_atom": 8, "magnetic_order": "none"}, "notes_on_the_results": {"notes": ["Every transition is moved up by 0.65 eV, which makes the least direct gap 1.68 eV, as in HSE06. That is also its band gap.", "The transition across r²SCAN's least direct gap, at Γ, is forbidden or nearly so: its Kane energy 2|p|²/m is under 0.01 eV. The first transition at that point whose mean Kane energy is 1 eV or more lies 1.33 eV higher.", "Direct absorption that is under 1 per μm, but can still matter in a thick piece, begins at the least direct gap of 1.68 eV.", "Some polarisation reaches 1 per μm at 2.23 eV, and at 2.52 eV all of them do, a spread of 0.29 eV. By axis, it is first reached at 2.45 eV along a, 2.23 eV along b and 2.52 eV along c.", "Up to 9 eV, the mean ε₂, smoothed, has peaks of 2.8 at 4.3 eV, 5.5 at 6.7 eV and 5.5 at 7.7 eV.", "Light of 589 nm lies above the direct gap, so the index there is the real part of a complex one, which we haven't tested and which can change fast with the wavelength. The mean index rises by 0.1962 from 656 to 486 nm, for an Abbe number of 7.2, which doesn't count, since the crystal absorbs at or near those wavelengths.", "Sunlight (AM1.5G) offers 23.1 mA/cm² above the band gap of 1.68 eV, of which a film 500 nm thick on a mirror, with no reflection at its front, absorbs 11.6. With only the radiative loss of a perfect absorber with that gap, a film's efficiency would be 14.5%.", "The remaining notes are on the crystal's structure and ground state.", "The crystal's relaxation moved far from the starting structure.", "At its size, the gap in r²SCAN is typically 20 to 40% too narrow, by our tests, and can be under half the real one."]}, "run_times": {"this_property": ["HSE06 single point with band energies (64 atoms, 6 k-points, bands at 6 k-points): 72 s on 32 vCPUs (AMD EPYC).", "r²SCAN single point with independent-particle optics, 2 runs (64 atoms, 24 k-points): 58 s (1 k-point for the optics, 123 empty bands) and 19 min (243 empty bands) on 16 vCPUs (AMD EPYC).", "Together these used 6.0 vCPU-hours."]}}